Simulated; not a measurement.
{"material": "amorphous SiO₂/largely crystalline HfO₂ with an oxide layer of 50% Hg and 50% Ta", "family": "dipole layers between amorphous silica and largely crystalline hafnia", "design": {"dopant": "Hg", "codopant": "Ta", "share": 50}, "added_cations_1e14_per_cm2": {"Hg": 3.63, "Ta": 3.63}, "method": "Learned potentials made this structure. NEP89 quenched the two films, and PET-MAD relaxed them, and then, with every mass set to 25 u, melted the middle of the stack at 5000 K, held it at 3200 K for 4.5 ps, cooled it to 1400 K in 9 ps and then to 100 K, and relaxed it. r²SCAN at 500 eV (PAW, Γ point, dipole correction) then relaxed it for up to 12 steps, towards 0.12 eV/Å. Atoms tagged 0 stayed where the potentials put them, and those tagged 2 moved as one body. The undoped stacks' and crystalline oxides' values were calculated beforehand in the DFT code, with the same PAW files. A threshold shift is the vacuum step of a blank, which is the same stack with a layer of HfO₂, less this stack's.", "check_against_measurements": "This method missed its check: for six elements, differences between mean shifts were 0.32 V off, where 0.25 was allowed and predicting no change gives 0.44. That supports a large change's direction, and not its size. The other quantities are unchecked. No measured shift was compared for Hg.", "limits": "There is no silicon channel, gate metal or fixed charge, and the layer was put at the interface by hand. The potentials have no explicit long-range electrostatics. PET-MAD's energies favour large dipoles more than r²SCAN's do, so it probably exaggerates differences between layers. The slab's free faces can set its gap. The melt's height is fixed by an assumed volume for each oxide, which the added thickness mostly repeats.", "note": "This is one small glass. Its step scatters from glass to glass by 0.6 to 1.2 V, depending on the layer, so only the mean of many is a prediction. A state's shares are as the DFT code divides it among the atoms, and another division would give other shares.", "zero_of_the_shifts": "The blank only adds HfO₂ to HfO₂, which should shift nothing, yet its vacuum step lies 0.26 ± 0.05 V from that of the stack with no layer, for an unknown cause. So the zero of these shifts is unsure by about that much, and those from the blank were mostly more negative than the measured ones.", "r2SCAN": {"vacuum_step_hafnia_less_silica_eV": -1.415, "slab_gap_eV": 2.534, "highest_filled_state_shares": {"O": 0.96, "Si": 0.0, "Hf": 0.04, "Hg": 0.0, "Ta": 0.01}, "lowest_empty_state_shares": {"O": 0.5, "Si": 0.03, "Hf": 0.02, "Hg": 0.43, "Ta": 0.02}, "threshold_shift_V": -0.26, "largest_force_left_eV_per_angstrom": 1.914, "dopants": {"Hg": {"effective_coordination_number": 2.19, "oxygen_bond_angstrom": 2.059, "share_of_its_oxygens_on_Si": 0.71, "share_of_its_oxygens_on_Hf": 0.29}, "Ta": {"effective_coordination_number": 5.34, "oxygen_bond_angstrom": 1.954, "share_of_its_oxygens_on_Si": 0.19, "share_of_its_oxygens_on_Hf": 0.76}}, "Si_O_Si_bridges": 43, "oxygens_on_one_Si": 11, "O_O_bonds": 0}, "structure_from_the_learned_potentials": {"cell_angstrom": [10.5, 10.5, 30.0], "elements": "O O O Si O O O Si Si Si O O O O Si O O O O O O O O O O Si Si O O O Si Si O Si O O Si O O O Si Si Si O Si O O Si O O O O O O O O Si O Si O O Si Si O Si O Si Si O Si O O O Hf O O Hf O O Hf O O O Hf O O Hf Hf Hf O O Hf Hf O O O Hf Hf O O O O O O O Hf O Hf Hf Hf O O O O O O O Hf O O Hf O O Hf O Hf O O O Hf Hf O Hf O O O O O O O O Hf Hf O Hg O O Hg O Hg O O Ta O Hg O O O O O Ta Ta O Ta O O", "tags": "1001110110101101100000101001101011100010000010100111001000101100001101112212211111121222211122112122221221111212122211112211211111112121122221211111111111111111111111", "positions_angstrom": [[8.462, 9.698, 12.064], [8.244, 7.063, 5.363], [1.873, 1.411, 7.182], [9.284, 3.977, 13.211], [2.19, 3.752, 15.166], [2.324, 6.225, 10.361], [1.326, 9.439, 7.451], [6.494, 6.208, 10.754], [9.727, 2.561, 9.783], [7.905, 9.722, 8.658], [10.167, 1.156, 12.648], [9.821, 8.393, 6.641], [7.158, 7.525, 11.36], [0.489, 3.392, 13.102], [4.308, 3.884, 6.571], [2.181, 1.28, 11.759], [5.975, 3.065, 10.35], [9.495, 9.501, 8.988], [7.973, 9.884, 5.448], [5.726, 4.216, 5.848], [7.394, 2.097, 5.715], [3.8, 10.243, 7.676], [0.432, 9.858, 11.118], [7.485, 3.846, 7.764], [7.322, 5.896, 9.412], [7.238, 3.66, 6.152], [0.405, 1.994, 6.931], [0.546, 2.805, 10.658], [6.522, 5.092, 11.908], [1.698, 5.361, 7.918], [7.938, 7.35, 16.406], [2.68, 9.256, 8.299], [3.609, 3.963, 10.652], [2.026, 10.196, 11.297], [8.965, 1.246, 10.401], [7.784, 0.582, 7.777], [1.443, 4.853, 6.387], [3.001, 4.612, 5.877], [5.557, 2.826, 13.03], [8.394, 4.509, 5.373], [8.338, 4.94, 8.622], [3.43, 1.327, 7.572], [1.965, 6.646, 8.857], [0.536, 7.417, 8.914], [7.056, 9.118, 11.482], [4.382, 4.26, 8.175], [9.075, 4.038, 9.736], [0.031, 8.687, 8.044], [7.431, 8.528, 7.62], [2.609, 9.727, 9.866], [2.718, 9.499, 12.565], [5.925, 9.377, 12.602], [0.649, 3.451, 6.295], [0.347, 5.81, 5.584], [6.946, 9.721, 9.964], [4.195, 2.248, 6.484], [9.213, 5.822, 5.899], [9.158, 5.789, 7.526], [6.507, 3.475, 11.915], [9.852, 1.128, 6.051], [3.541, 5.616, 12.647], [0.854, 2.147, 12.089], [8.248, 0.815, 6.224], [3.086, 7.684, 8.238], [8.273, 8.459, 6.204], [10.147, 2.132, 8.327], [3.629, 5.524, 11.032], [4.538, 3.264, 9.522], [3.798, 1.894, 9.044], [9.582, 0.182, 11.496], [6.538, 7.198, 17.192], [4.903, 6.348, 10.412], [9.19, 1.033, 22.361], [5.267, 9.87, 23.062], [9.978, 0.389, 17.931], [3.993, 2.727, 24.26], [5.466, 6.19, 22.749], [1.726, 0.881, 18.995], [9.562, 7.909, 21.938], [2.275, 4.216, 20.637], [9.305, 3.988, 18.544], [9.792, 5.763, 20.446], [6.879, 10.404, 15.391], [2.886, 7.753, 24.006], [5.116, 6.405, 20.498], [1.098, 4.403, 22.567], [5.36, 2.657, 22.719], [7.82, 0.99, 23.898], [0.429, 6.4, 22.549], [1.78, 8.935, 17.302], [10.299, 10.031, 20.41], [5.522, 6.026, 18.477], [2.646, 4.406, 23.869], [3.447, 9.708, 24.455], [8.895, 3.801, 22.036], [7.301, 6.894, 21.767], [0.028, 2.601, 22.826], [3.395, 0.456, 20.254], [6.066, 8.139, 23.551], [6.915, 5.978, 24.247], [3.852, 4.31, 22.224], [6.381, 4.376, 22.342], [8.118, 3.2, 12.35], [8.78, 9.512, 23.86], [1.192, 8.348, 23.097], [10.292, 5.795, 18.32], [8.7, 2.033, 19.878], [7.105, 0.791, 19.929], [8.053, 4.112, 20.106], [8.041, 7.612, 23.421], [3.478, 2.534, 20.361], [9.189, 2.66, 24.379], [4.034, 5.614, 16.66], [1.515, 2.736, 24.432], [1.617, 6.162, 24.31], [1.17, 0.744, 22.891], [7.588, 9.385, 20.178], [8.458, 7.58, 20.197], [9.327, 3.679, 14.796], [2.073, 6.298, 20.991], [10.278, 9.84, 22.298], [3.92, 7.78, 22.348], [7.511, 6.037, 19.312], [2.604, 4.245, 17.158], [6.204, 0.047, 24.637], [3.0, 7.403, 16.594], [9.535, 1.149, 15.497], [0.792, 2.683, 20.846], [5.026, 0.923, 19.158], [3.556, 7.7, 20.369], [6.029, 8.88, 14.537], [10.164, 7.859, 18.891], [7.952, 4.304, 23.745], [1.476, 6.049, 17.156], [6.483, 0.929, 22.333], [1.555, 7.674, 14.855], [1.296, 4.207, 18.874], [6.714, 2.743, 24.228], [9.345, 6.036, 23.757], [3.87, 0.931, 22.384], [4.071, 6.018, 24.268], [0.063, 2.271, 18.972], [2.746, 1.127, 24.03], [6.276, 2.714, 20.5], [3.868, 3.364, 14.024], [3.791, 4.625, 19.091], [3.931, 2.687, 17.328], [1.45, 9.747, 14.77], [7.312, 0.935, 17.925], [3.208, 7.594, 12.844], [3.973, 7.541, 18.388], [7.474, 7.572, 14.842], [0.721, 9.606, 18.733], [6.269, 4.09, 18.399], [0.104, 6.588, 13.986], [4.265, 8.334, 15.239], [2.228, 9.204, 20.025], [9.092, 6.276, 16.735], [1.6, 1.233, 14.574], [0.742, 2.793, 16.997], [0.387, 2.524, 15.208], [4.854, 2.922, 18.932], [4.681, 9.507, 20.889], [8.339, 0.177, 16.604], [8.601, 8.83, 16.807], [9.356, 5.537, 12.844]]}, "structure_after_r2SCAN": {"cell_angstrom": [10.5, 10.5, 30.0], "elements": "O O O Si O O O Si Si Si O O O O Si O O O O O O O O O O Si Si O O O Si Si O Si O O Si O O O Si Si Si O Si O O Si O O O O O O O O Si O Si O O Si Si O Si O Si Si O Si O O O Hf O O Hf O O Hf O O O Hf O O Hf Hf Hf O O Hf Hf O O O Hf Hf O O O O O O O Hf O Hf Hf Hf O O O O O O O Hf O O Hf O O Hf O Hf O O O Hf Hf O Hf O O O O O O O O Hf Hf O Hg O O Hg O Hg O O Ta O Hg O O O O O Ta Ta O Ta O O", "tags": "1001110110101101100000101001101011100010000010100111001000101100001101112212211111121222211122112122221221111212122211112211211111112121122221211111111111111111111111", "positions_angstrom": [[8.492, 9.701, 12.013], [8.244, 7.063, 5.363], [1.873, 1.411, 7.182], [9.28, 4.377, 13.069], [2.162, 4.208, 15.1], [2.292, 6.233, 10.364], [1.326, 9.439, 7.451], [6.445, 6.297, 10.698], [9.776, 2.581, 9.807], [7.905, 9.722, 8.658], [10.118, 1.176, 12.659], [9.821, 8.393, 6.641], [7.043, 7.628, 11.324], [0.33, 3.615, 12.996], [4.308, 3.884, 6.571], [2.181, 1.344, 11.679], [5.959, 3.123, 10.393], [9.495, 9.501, 8.988], [7.973, 9.884, 5.448], [5.726, 4.216, 5.848], [7.394, 2.097, 5.715], [3.8, 10.243, 7.676], [0.445, 9.91, 11.105], [7.485, 3.846, 7.764], [7.331, 5.914, 9.415], [7.238, 3.66, 6.152], [0.405, 1.994, 6.931], [0.531, 2.786, 10.76], [6.424, 5.23, 11.895], [1.698, 5.361, 7.918], [7.946, 7.924, 16.385], [2.68, 9.256, 8.299], [3.607, 4.016, 10.665], [2.034, 10.277, 11.26], [8.942, 1.292, 10.396], [7.784, 0.582, 7.777], [1.443, 4.853, 6.387], [3.001, 4.612, 5.877], [5.518, 3.023, 13.088], [8.394, 4.509, 5.373], [8.338, 4.94, 8.622], [3.43, 1.327, 7.572], [1.965, 6.646, 8.857], [0.536, 7.417, 8.914], [7.047, 9.216, 11.454], [4.382, 4.26, 8.175], [9.112, 4.06, 9.72], [0.031, 8.687, 8.044], [7.431, 8.528, 7.62], [2.626, 9.721, 9.865], [2.733, 9.651, 12.583], [5.938, 9.607, 12.547], [0.649, 3.451, 6.295], [0.347, 5.81, 5.584], [6.934, 9.795, 9.938], [4.195, 2.248, 6.484], [9.213, 5.822, 5.899], [9.158, 5.789, 7.526], [6.47, 3.618, 11.944], [9.852, 1.128, 6.051], [3.573, 5.782, 12.618], [0.869, 2.183, 12.27], [8.248, 0.815, 6.224], [3.086, 7.684, 8.238], [8.273, 8.459, 6.204], [10.147, 2.132, 8.327], [3.63, 5.59, 11.009], [4.522, 3.28, 9.542], [3.798, 1.894, 9.044], [9.589, 0.233, 11.468], [6.57, 7.898, 17.235], [4.866, 6.399, 10.304], [9.124, 1.705, 22.293], [5.2, 10.542, 22.993], [9.916, 0.992, 17.845], [3.926, 3.399, 24.191], [5.399, 6.862, 22.681], [1.672, 1.534, 18.92], [9.485, 8.595, 21.888], [2.208, 4.878, 20.572], [9.271, 4.609, 18.598], [9.89, 6.522, 20.439], [6.844, 10.881, 15.31], [2.819, 8.425, 23.937], [5.08, 7.058, 20.414], [1.032, 5.075, 22.498], [5.293, 3.329, 22.651], [7.753, 1.662, 23.829], [0.362, 7.071, 22.481], [1.731, 9.595, 17.172], [10.319, 10.714, 20.343], [5.501, 6.668, 18.431], [2.579, 5.078, 23.8], [3.38, 10.38, 24.386], [8.81, 4.464, 21.946], [7.238, 7.55, 21.71], [-0.039, 3.273, 22.758], [3.313, 1.121, 20.187], [5.999, 8.811, 23.482], [6.848, 6.65, 24.178], [3.786, 4.982, 22.155], [6.314, 5.048, 22.274], [8.091, 3.461, 12.39], [8.713, 10.183, 23.791], [1.125, 9.02, 23.028], [10.274, 6.399, 18.333], [8.569, 2.601, 19.786], [6.978, 1.345, 19.828], [7.889, 4.635, 20.061], [7.974, 8.284, 23.352], [3.401, 3.193, 20.286], [9.122, 3.332, 24.31], [3.962, 6.219, 16.552], [1.448, 3.408, 24.363], [1.55, 6.834, 24.242], [1.103, 1.416, 22.822], [7.571, 10.002, 20.14], [8.425, 8.182, 20.159], [9.375, 4.375, 14.724], [2.08, 6.952, 20.913], [10.211, 10.512, 22.229], [3.853, 8.452, 22.279], [7.497, 6.598, 19.321], [2.548, 4.868, 17.074], [6.137, 0.719, 24.568], [2.919, 8.011, 16.527], [9.468, 1.786, 15.407], [0.715, 3.339, 20.787], [4.922, 1.573, 19.066], [3.524, 8.364, 20.29], [5.987, 9.328, 14.503], [10.111, 8.519, 18.806], [7.886, 4.976, 23.676], [1.421, 6.658, 17.106], [6.416, 1.601, 22.264], [1.407, 8.201, 14.764], [1.259, 4.82, 18.801], [6.647, 3.415, 24.159], [9.278, 6.708, 23.688], [3.803, 1.603, 22.315], [4.004, 6.69, 24.2], [-0.018, 2.862, 18.937], [2.679, 1.798, 23.961], [6.174, 3.335, 20.425], [3.849, 3.677, 14.032], [3.737, 5.276, 19.003], [3.884, 3.322, 17.226], [1.366, 10.288, 14.595], [7.245, 1.392, 17.835], [3.174, 7.741, 12.787], [3.93, 8.153, 18.3], [7.425, 8.018, 14.831], [0.668, 10.225, 18.634], [6.205, 4.713, 18.321], [0.057, 7.026, 13.803], [4.203, 8.834, 15.16], [2.207, 9.839, 19.885], [9.05, 6.827, 16.765], [1.338, 1.828, 14.025], [0.676, 3.36, 16.954], [0.308, 3.157, 15.156], [4.769, 3.564, 18.844], [4.64, 10.182, 20.809], [8.307, 0.723, 16.491], [8.69, 9.395, 16.624], [9.428, 5.903, 12.562]]}, "run_times": ["melt and quench of 2 cells with the learned potential PET-MAD, 64 runs (166 atoms): 2,967 to 5,848 s each on 4 vCPUs (AMD EPYC, Intel Xeon).", "r²SCAN relaxation, 120 runs (166 atoms): 178 to 1,209 s each on 16 vCPUs (AMD EPYC, Intel Xeon).", "HSE06 single point, 3 runs (166 atoms): 631 to 930 s each on 16 vCPUs (AMD EPYC, Intel Xeon)."]}